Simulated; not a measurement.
{"formula": "Pt2ZnGa4", "space_group": "R-3m", "property": "electric field gradients and quadrupole couplings", "method": {"name": "r²SCAN", "program": "dft", "known_error": "These runs use's own PAW data, which differ from the ground state's."}, "notes": ["The gradients are for atoms at rest. Vzz is the tensor's principal value of largest size. A coupling is the size of eQVzz/h, for the isotope's tabulated quadrupole moment Q (Stone, IAEA, INDC(NDS)-0833, 2021). A site's number counts its element's sites in the structure's order.", "Spin–orbit coupling is left out, which can move the gradients at and beside Pt. In our tests it moved some heavy elements' by next to nothing, and Bi's in Bi₂Se₃ by over half.", "We haven't compared a gradient at Pt with measurement, so the known error doesn't cover it."], "caution": "Some of these results are doubtful; see the notes after them.", "values": {"sites": {"Pt": {"Vzz_1e21_V_per_m2": -14.4, "asymmetry": 0.0, "Vzz_axis": "along c (along its bonds to Ga and Zn)"}, "Zn": {"Vzz_1e21_V_per_m2": -11.7, "asymmetry": 0.0, "isotope": "67Zn", "quadrupole_coupling_size_MHz": 34.6, "highest_NQR_line_MHz": 10.4}, "Ga1": {"Vzz_1e21_V_per_m2": -2.75, "asymmetry": 0.0, "isotope": "69Ga", "quadrupole_coupling_size_MHz": 11.4, "highest_NQR_line_MHz": 5.68}, "Ga2": {"Vzz_1e21_V_per_m2": 7.76, "asymmetry": 0.0, "isotope": "69Ga", "quadrupole_coupling_size_MHz": 32.1, "highest_NQR_line_MHz": 16.0}}}, "structure": {"cell": {"a": 4.057, "c": 26.173}, "sites": [["Pt", "6c", 0, 0, 0.0967], ["Zn", "3a", 0, 0, 0], ["Ga", "6c", 0, 0, 0.1957], ["Ga", "6c", 0, 0, 0.3925]], "relaxed_in": "r²SCAN", "starting_structure": "a calculated one from the Alexandria database"}, "ground_state": {"method": "r²SCAN", "program": "dft", "energy_above_hull_meV_per_atom": 62, "magnetic_order": "none"}, "notes_on_the_results": {"notes": ["By Löwdin's projections in the DFT code, Pt's d orbitals hold 9.01 electrons, and dxy + dx²−y² − (dxz + dyz)/2 − dz² is +0.02, with z along the axis of Vzz. These counts move charge from anions to cations, so they compare only between sites with like neighbours, and to about 0.03 electron. A positive imbalance makes Vzz more positive, but uneven p orbitals, which aren't counted, often outweigh it.", "The gradient at Pt is what is left of large parts that cancel.", "At Zn, Ga1 and Ga2, a coarser mesh of k-points may change the gradient by up to a quarter, or by 0.04 × 10²¹ V/m² where it is small."]}, "run_times": {"this_property": ["r²SCAN single point with electric field gradients (7 atoms, 3,200 k-points): 36 s on 4 vCPUs (Intel Xeon).", "r²SCAN single point with electric field gradients on a coarser k-mesh as a check (7 atoms, 1,728 k-points): 71 s on 4 vCPUs (Intel Xeon).", "r²SCAN single point (7 atoms, 800 k-points): 21 s on 4 vCPUs (AMD EPYC).", "Together these used 8.5 vCPU-minutes."]}}